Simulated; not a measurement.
{"formula": "BaAgNpO5", "space_group": "C2/c", "property": "effective masses", "method": {"name": "r²SCAN without spin–orbit coupling or phonons, as the bare bands' conductivity masses, averaged over each edge's carriers at 300 K", "program": "The DFT code and BoltzTraP2 26.3.1"}, "notes": ["A carrier's mass is the harmonic mean over directions.", "The distance to the next band is the least at one k-point, among the states within 0.1 eV of the edge.", "Values are capped at 50 mₑ. A heavier mass is only rough, and the interpolation's noise can make it far too light.", "In reality an actinide's 5f bands are much changed by spin–orbit coupling and by correlation, which are left out, so the figures for any edge that is made of them are only a rough guide.", "Coordinates of k are in the reciprocal axes of the conventional cell.", "The remaining notes are on the crystal's structure and ground state.", "Where empty 5f levels set the gap, that in r²SCAN can be far narrower than a hybrid functional's, and we haven't tested it against measurement.", "With spin–orbit coupling a gap in r²SCAN is usually too narrow, so it needn't be nearer the real one than the gap without."], "caution": "Some of these results are doubtful; see the notes after them.", "values": {"electron_mass_mₑ": "over 50", "electron_masses_by_direction_mₑ": {"along [101]": "over 50", "at 3° from [10−1]": "over 50", "along b": "over 50"}, "electron_density_of_states_mass_mₑ": "over 50", "conduction_bottom_at": "zone-boundary point k = (0.5, 0.5, −0.5)", "distance_to_the_next_conduction_band_eV": 0.0, "hole_mass_mₑ": 4.0, "hole_masses_by_direction_mₑ": {"at 5° from [101]": 2.4, "along b": 5.8, "at 8° from [10−1]": 6.1}, "hole_density_of_states_mass_mₑ": 6.1, "effective_density_of_valence_states_at_300_K_per_cm3": 3.8e+20, "valence_top_at": "near k = (0.55, 0, −0.31)", "distance_to_the_next_valence_band_eV": 0.04}, "structure": {"cell": {"a": 7.8, "b": 9.948, "c": 8.154, "beta": 116.14}, "sites": [["Ag", "4e", 0, 0.0178, 0.25], ["Ba", "4e", 0, 0.4283, 0.25], ["Np", "4c", 0.25, 0.25, 0], ["O", "4e", 0, 0.7038, 0.25], ["O", "8f", 0.0939, 0.2005, 0.1133], ["O", "8f", 0.2194, 0.4444, 0.0614]], "relaxed_in": "r²SCAN", "starting_structure": "a calculated one from the Alexandria database"}, "ground_state": {"method": "r²SCAN", "program": "dft", "energy_above_hull_meV_per_atom": 97, "magnetic_order": "none"}, "notes_on_the_results": {"notes": ["The conduction band comes within 0.02 eV of its bottom at a point near k = (0.55, 0, −0.31) too.", "Electrons, whose edge lies at the zone-boundary point k = (0.5, 0.5, −0.5): 170 mₑ along [101], 1500 at 3° from [10−1] and 2000 along b, with a harmonic mean of 420. Their band comes within 0.02 eV of that edge at a point near k = (0.55, 0, −0.31), where the gap counts as direct. Their density-of-states mass, with all bands and valleys, is 50 mₑ. At the edge's own wavevector, the next band lies 0.01 eV higher. Among the states within 0.1 eV of the edge, that vertical distance falls to zero.", "The gap of these bands, 0.87 eV, is well under HSE06's with spin–orbit coupling, 2.09, so their edges may be other states than the real ones, or have other shapes."], "on_the_method": {"known_error": "We have no test on bands as narrow as its electrons' and holes', whose masses depend strongly on the functional, and whose real carriers often hop as small polarons."}}, "run_times": {"this_property": ["r²SCAN single point with band energies, 5 runs (16 atoms, 100 k-points): from 18 s (bands at 54 k-points) to 44 s (bands at 320 k-points) on 16 vCPUs, summing to 2.6 min.", "r²SCAN single point with band energies (16 atoms, 100 k-points, bands at 1 k-point): 48 s on 4 vCPUs (Intel Xeon).", "BoltzTraP2, band interpolation and Boltzmann transport (16 atoms, 7 bands, 417 irreducible k-points): 4 s on 4 vCPUs (AMD EPYC).", "Together these used 46 vCPU-minutes."]}}